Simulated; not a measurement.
{"formula": "Ca2LaCu6", "space_group": "P6/mmm", "property": "surface energy and work function", "of": {"face": "(0 0 0 1)", "termination": "half a plane of Ca2La, with 6 Cu at 1.97 Å beneath it as cut"}, "method": {"name": "r²SCAN on a slab", "program": "dft", "known_error": "In our r²SCAN tests, work functions were 0.2 eV too low on average and up to 0.7 (37 faces of 16 crystals), and five elements' mean surface energies within 21% of measurement; compounds' are untested."}, "notes": ["The surface stress is rough: in our test on one face of a metal, it went from 0.8 to 1.9 N/m with the mesh and the thickness.", "The cut leaves half of one plane on each side, and a face that ends in a whole plane can have very different values.", "The cut breaks 26.3 Ca–Cu (3.11 Å), 13.2 La–Cu (3.12 Å) and 2.2 La–La (3.94 Å) bonds per nm², for the two new faces together.", "The slab is bare and stoichiometric. A learned potential (PET-OMat) chose its cut and starting positions, from which r²SCAN relaxed it. A reconstruction may have been missed, and no other thickness was tried."], "values": {"surface_energy_J_per_m2": 1.1, "work_function_eV": 2.62, "tensile_surface_stress_averaged_over_directions_N_per_m": 0.5, "outer_atoms_move_out_from_slab_middle_A": {"Ca": -0.28, "La": -0.29}}, "structure": {"cell": {"a": 7.253, "c": 3.936}, "sites": [["Ca", "2c", "1/3", "2/3", 0], ["La", "1a", 0, 0, 0], ["Cu", "6k", 0.3343, 0, 0.5]], "relaxed_in": "r²SCAN", "starting_structure": "a calculated one from the Alexandria database", "slab": {"atoms": 54, "thickness_A": 11.8, "surface_cell": {"a": 7.25, "b": 12.56, "gamma": 90.0}}}, "ground_state": {"method": "r²SCAN", "program": "dft", "energy_above_hull_meV_per_atom": 30, "magnetic_order": "none"}, "notes_on_the_results": {"notes": ["Another cut of this face gives 1.05 J/m², as the mean of its two sides."]}, "run_times": {"this_property": ["The learned potential PET-OMat, first guess at the structure, which DFT may not use (9 atoms): 10 s on 4 vCPUs (AMD EPYC).", "The learned potential PET-OMat, screening and relaxations of candidate slabs, 3 runs (at most 112 atoms): from 32 s (1 face) to 5.2 min (12 faces) on 16 vCPUs, summing to 6.5 min.", "r²SCAN relaxation in a fixed cell, 4 runs (cell with vacuum, 4 steps): from 16 s (27 atoms, 25 k-points) to 1.7 min (36 atoms, 25 k-points) on 16 vCPUs, summing to 3.5 min.", "r²SCAN single point, 5 runs: from 17 s (27 atoms, 64 k-points, cell with vacuum) to 2.5 min (54 atoms, 40 k-points, cell with vacuum) on 16 vCPUs, summing to 5.9 min.", "r²SCAN single point, 3 runs (9 atoms): from 30 s (1,088 k-points) to 94 s (1,225 k-points) on 4 vCPUs (Intel Xeon), summing to 3.6 min.", "Together these used 4.5 vCPU-hours.", "These runs were for 4 cuts of its faces together."]}}